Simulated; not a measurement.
{"formula": "Sc4CTe2S", "space_group": "P2/m", "property": "electric field gradients and quadrupole couplings", "method": {"name": "r²SCAN", "program": "dft", "known_error": "In our tests on 74 crystals, 83 quadrupole couplings of various elements lay typically 10% from the measured ones, and within 25% four times in five, though small ones can be far off."}, "notes": ["The gradients are for atoms at rest. Vzz is the tensor's principal value of largest size. A coupling is the size of eQVzz/h, for the isotope's tabulated quadrupole moment Q (Stone, IAEA, INDC(NDS)-0833, 2021). A site's number counts its element's sites in the structure's order.", "Spin–orbit coupling is left out, which can move the gradients at and beside Te. In our tests it moved some heavy elements' by next to nothing, and Bi's in Bi₂Se₃ by over half."], "caution": "Some of these results are doubtful; see the notes after them.", "values": {"sites": {"Sc1": {"Vzz_1e21_V_per_m2": -2.23, "asymmetry": 0.61, "Vzz_axis": "towards a neighbouring C", "isotope": "45Sc", "quadrupole_coupling_size_MHz": 11.9, "highest_NQR_line_MHz": 2.45}, "Sc2": {"Vzz_1e21_V_per_m2": 1.69, "asymmetry": 0.32, "Vzz_axis": "towards a neighbouring S", "isotope": "45Sc", "quadrupole_coupling_size_MHz": 8.99, "highest_NQR_line_MHz": 1.91}, "C": {"Vzz_1e21_V_per_m2": -0.42, "asymmetry": 0.14}, "Te1": {"Vzz_1e21_V_per_m2": 10.4, "asymmetry": 0.53}, "Te2": {"Vzz_1e21_V_per_m2": 9.27, "asymmetry": 0.67}, "S": {"Vzz_1e21_V_per_m2": -1.66, "asymmetry": 0.92, "isotope": "33S", "quadrupole_coupling_size_MHz": 2.79, "highest_NQR_line_MHz": 1.58}}}, "structure": {"cell": {"a": 6.545, "b": 3.722, "c": 6.889, "beta": 108.26}, "sites": [["Sc", "2m", 0.2358, 0, 0.8095], ["Sc", "2n", 0.203, 0.5, 0.188], ["C", "1a", 0, 0, 0], ["Te", "1f", 0, 0.5, 0.5], ["Te", "1g", 0.5, 0, 0.5], ["S", "1e", 0.5, 0.5, 0]], "relaxed_in": "r²SCAN", "starting_structure": "a calculated one from the Alexandria database"}, "ground_state": {"method": "r²SCAN", "program": "dft", "energy_above_hull_meV_per_atom": 58, "magnetic_order": "none"}, "notes_on_the_results": {"notes": ["At C, Te1, Te2 and S, a coarser mesh of k-points may change the gradient by up to a quarter, or by 0.04 × 10²¹ V/m² where it is small.", "Where the asymmetry is near 1, Vzz's sign and axis say little."]}, "run_times": {"this_property": ["r²SCAN single point with electric field gradients, 2 runs (8 atoms): 16 s (1,170 k-points) and 18 s (2,420 k-points) on 16 vCPUs (AMD EPYC)."]}}